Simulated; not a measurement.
{"formula": "TiFe12", "space_group": "I4/mmm", "property": "magnetocrystalline anisotropy and orbital moments", "method": {"name": "r²SCAN with spin–orbit coupling, in the projected form, by second variation, summed by tetrahedra, without the spins' canting", "program": "dft", "known_error": "On 20 ferromagnetic metals in our tests, given their measured structures and orders, it had the measured easy direction for 16 and the anisotropy constant within a factor of two for 10, but another order can reverse its sign. r²SCAN has no unique form for spins that can tilt. On 60 random magnets with small cells, in the DFT code but with smearing, older PAW data and coarser k-meshes, the spin–orbit part in its multicollinear form, which we trust less, differed from the projected form's by a median of 21%, and had the other sign for 6."}, "notes": ["In the calculated order, spins are parallel out to 2.91 Å, and opposed in all of the Fe3–Ti pairs at 2.96 Å and in all of the Fe2–Ti pairs at 2.96 Å. An element's sites are numbered as they come in the structure. The real crystal's pattern can be another.", "The anisotropy is for 0 K, and includes the dipolar energy. We haven't tested the orbital moments against measurements.", "The remaining notes are on the crystal's structure and ground state.", "r²SCAN puts the magnetic metals Cr, Fe and Co too low in energy beside many of their compounds, so one that has been made can seem unstable, most of all where that element is among its competing phases.", "r²SCAN can give a metal moments that are too large, or that the real one lacks, and can choose the wrong order."], "structure": {"cell": {"a": 8.321, "c": 4.727}, "sites": [["Ti", "2a", 0, 0, 0], ["Fe", "8f", 0.25, 0.25, 0.25], ["Fe", "8i", 0.3557, 0, 0], ["Fe", "8j", 0.2868, 0.5, 0]], "relaxed_in": "r²SCAN", "starting_structure": "a guess, made by putting other elements into a structure that a learned potential had relaxed, and scaling its cell"}, "values": {"anisotropy_constant_MJ_per_m3": -0.25, "anisotropy_energy_meV_per_magnetic_atom": -0.02, "easy_plane_at_right_angles_to": "c", "direction_is_clear_of_the_k_point_error": true, "field_that_turns_it_out_of_the_plane_T": 0.29, "spin_magnetisation_T": 2.13, "orbital_moments_μB": {"spins along c": {"Ti": -0.021, "Fe1": 0.036, "Fe2": 0.047, "Fe3": 0.039}, "spins along a": {"Ti": -0.026, "Fe1": 0.038, "Fe2": 0.045, "Fe3": 0.042}}}, "ground_state": {"method": "r²SCAN", "program": "dft", "energy_above_hull_meV_per_atom": 111, "magnetic_order": "ferrimagnetic"}, "notes_on_the_results": {"notes": ["Spin–orbit coupling is added to the collinear state by second variation. In r²SCAN the spin moments within atomic spheres are Ti −1.39, Fe1 2.60, Fe2 2.92, Fe3 2.82 μB. The magnetic atoms are taken to be those of Ti, Fe1, Fe2 and Fe3.", "The spins lie in the plane at right angles to c. Along c they cost 0.0196 meV per magnetic atom more, so K = −0.249 MJ/m³, to within about 0.032 from the k-points and how they are summed.", "In meV per magnetic atom, the energy along a less that along c is made of −0.0136 from spin–orbit coupling in second variation with smearing, −0.0050 from removing the smearing and −0.0010 from the dipolar fields between the atoms (without a sample's shape). Half the change in each element's spin–orbit energy is Ti −0.0011, Fe −0.0117. That splits what two elements cause together equally between them, and would add up to the first part if second order were exact.", "Orbital moments are means over a site's atoms, projected on orthogonalised (Löwdin) atomic orbitals, in second variation, and positive where parallel to the atom's spin.", "As a magnet it has no easy axis, and so no magnetic hardness.", "The dipolar part is summed over the spin density of the run without spin–orbit coupling. It leaves out each atom's field on itself, taking an atom to be all the points that lie nearest to it. With touching spheres as the atoms, it would be −0.0013 meV per magnetic atom, in place of −0.0010.", "In its projected form, r²SCAN sees the spin density only along the direction that is being tested, so a tilt of the spins away from that direction has no exchange field. Symmetry lets the spins cant when they lie along some of these directions. The projected form leaves out the energy of that canting, which can exceed the whole anisotropy, and reverse its sign.", "The finest k-mesh has 2,880 points. The directions' energies are summed on it by tetrahedra, which have no smearing but converge more slowly with the k-mesh. The density, the spin and orbital moments and the elements' shares have a Gaussian smearing of 0.1 eV. The PAW data and the cutoff, of 561 eV, are the defaults of the DFT code."]}, "run_times": {"this_property": ["r²SCAN single point (13 atoms, 360 k-points, spin-polarised): 98 s on 4 vCPUs (Intel Xeon).", "NumPy and SciPy, dipolar sum over the spin density: 18 s on 4 vCPUs (Intel Xeon).", "r²SCAN single point with force-theorem magnetic anisotropy, continued from the converged state (13 atoms, 360 k-points, 2,880-point k-mesh for the non-self-consistent bands, spin-polarised): 18 min on 4 vCPUs (Intel Xeon).", "Together these used 80 vCPU-minutes."]}}